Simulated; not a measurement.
{"formula": "Sr2NH", "space_group": "R-3m", "property": "band gap under pressure", "method": {"name": "r²SCAN, from cells of slightly less and more volume with the shape and atoms relaxed, at 0 K", "program": "dft", "known_error": "In our tests of r²SCAN on nine mostly stiff crystals without moments, the gap's dE/d ln V was on average 1.0 eV from the measured one and its dE/dP 7 meV per GPa, though a soft crystal's error per GPa can be many times that."}, "notes": ["The remaining notes are on the crystal's structure and ground state.", "The gap in r²SCAN is typically 20 to 30% too narrow, by our tests."], "caution": "Some of these results are doubtful; see the notes after them.", "values": {"gap_slope_with_pressure_meV_per_GPa": -12.9, "gap_slope_with_log_volume_eV": 0.54, "least_direct_gap_slope_with_log_volume_eV": 0.22, "hydrostatic_bulk_modulus_GPa": 42.0}, "structure": {"cell": {"a": 3.806, "c": 18.932}, "sites": [["Sr", "6c", 0, 0, 0.2615], ["N", "3a", 0, 0, 0], ["H", "3b", 0, 0, 0.5]], "relaxed_in": "r²SCAN", "starting_structure": "a calculated one from the Materials Project"}, "ground_state": {"method": "r²SCAN", "program": "dft", "energy_above_hull_meV_per_atom": 0, "band_gap_eV": 2.11, "magnetic_order": "none"}, "notes_on_the_results": {"notes": ["With 2% less and more volume (steps of 0.02 in ln V), and the shape and atoms relaxed, the pressure changes by +0.87 and −0.81 GPa, which is a bulk modulus of 42.0 GPa. Each 1% of volume changes a by 0.24% and c by 0.51%.", "The r²SCAN gap changes by −9 meV when squeezed and by +13 meV when stretched, so dE/d ln V is 0.54 eV and dE/dP is −12.9 meV per GPa.", "The least direct gap changes by −2 meV when squeezed and by +7 meV when stretched, so its dE/d ln V is 0.22 eV and its dE/dP is −5.3 meV per GPa. The two sides differ, so that slope is rough.", "A slope of under 1 eV in the volume is within the method's error, so even its sign is unsure."]}, "run_times": {"this_property": ["r²SCAN relaxation in a fixed cell, 5 runs (4 atoms, 500 k-points): from 5 s (1 step) to 9 s (3 steps) on 4 vCPUs (AMD EPYC), summing to 34 s.", "r²SCAN single point with band energies, 3 runs (4 atoms, 108 k-points): from 5 s to 6 s (both of those: bands at 38 k-points) on 4 vCPUs (AMD EPYC), summing to 16 s.", "Together these used 3.3 vCPU-minutes."]}}